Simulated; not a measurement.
{"fragment": "SiBr2", "formula": "SiBr2", "covered_by": "Si*, 24 in the cell, or 17.6 a nm²", "face": "C54-TiSi₂(111)", "about": "Part of a network of reactions for the thermal atomic layer deposition of TiSi2 on itself. The slab was cut from the crystal at rev-vdW-DF2's lattice (a = 4.805, b = 8.267, c = 8.541 Å), and is 6.9 Å thick, with its lowest 42% of atoms held and Si outermost. In rev-vdW-DF2 it had the lowest surface energy of 26 endings of 9 low-index faces that aren't polar, each in its smallest cell, at chemical potentials midway between those of the film's equilibria with its two neighbouring solids. In rev-vdW-DF2's tests of this slab with Cl, CO and an adatom, a finer k-mesh than the energies' moved an energy of adsorption by up to 0.01 eV (1.1%), a wider cell (where the site was the same) by 0.006 eV (0.5%), and more held layers by 0.04 eV (3.5%), where the percentages are of those energies' mean size. The film is taken to be this form of the crystal, though it may grow in another, or be amorphous.", "method": "Plane-wave PAW DFT in our DFT code. rev-vdW-DF2 made the structures and vibrations, from starts that learned potentials proposed, and r²SCAN+rVV10, optB88-vdW and RPBE are single points on those structures. optB88-vdW is close kin to rev-vdW-DF2, so their agreement shows little. RPBE has no dispersion, so it binds large fragments too weakly, to the slab and to each other. A star marks what is adsorbed. Energies are electronic, with no zero-point energy unless they say so. PET-MAD ran with D3 dispersion. The slab is Ti24Si48, with its lowest 30 atoms held, in a cell of 1.36 nm² by 25 Å, with a dipole correction. Its k-mesh is 2×2 shifted for structures and 3×3 for energies, which are extrapolated from a Gaussian smearing of 0.2 eV. Each energy had a search for lower electronic states. rev-vdW-DF2's also tested for a magnet, and the other methods have spin only where it found one. In a bond or a structure the slab's atoms are marked (s) and the layer's (l), and z is from the slab's highest atom under the layer alone. Atoms count as bonded within 1.22 times the sum of their covalent radii plus 0.1 Å, and hollows of different stacking aren't told apart. Wavenumbers are with the slab held still, so by the reduced mass the stretch of a bond to one of its atoms is too low, by up to about half where that atom is much the lighter. The layer is held still too, so the stretch of a heavy atom's bond to one of its light atoms can be several times too low. The layer serves as the surface. Its atoms stay near their places in the lowest arrangement found in which all touch the slab, and none of the slab's moves by over about 1.8 Å. Each energy is taken against that layer alone. Whatever the equation names is added to the whole layer. Whether such a layer would form, or last at a process's temperature, isn't tested here.", "the_layer_alone_in_rev-vdW-DF2": {"copies_by_their_bonds": {"Si to 1 Si": 9, "Si to 2 Si and 1 Ti": 6, "Si to 4 Si and 2 Ti": 3, "Si to 3 Si and 2 Ti": 2, "Si to 2 Si": 1, "Si to 2 Si and 2 Ti": 1, "Si to 3 Si and 1 Ti": 1, "Si to 1 Si and 1 Ti": 1}, "contacts_of_bonding_length_between_copies": {"Si–Si": 41}, "it_rebuilds_the_face": "It moves atoms of the slab by up to about 1.1 Å."}, "known_errors": ["Against 9 binding energies of H, O and small molecules on Ru, Rh and Ir, derived from measurements, the mean absolute error was 0.33 eV (29% of the mean size) in rev-vdW-DF2, 0.49 (43%) in r²SCAN+rVV10, 0.33 (29%) in optB88-vdW and 0.29 (25%) in RPBE. In rev-vdW-DF2, all of them were too strong. RPBE's error is mostly that of NH₃ and two alkanes, which it binds too weakly or not at all. In rev-vdW-DF2, 7 differences between them of over 0.2 eV (0.61 on average) were 25% off, and 100% had the right sign. So rev-vdW-DF2 missed our pass mark (0.2 eV and 25%, with differences under 50% off and 85% right in sign). Trends between faces are barely tested. No measured case had a halogen, a precursor or a large ligand, or was on Mo or a compound.", "That check is of clean faces. Among spectators only two values were checked, water's binding among O on Ru and CO's barrier to burning among O on Rh (with 0.44 of a layer, against the measured 0.5), and the mean absolute error was 0.18 eV (20% of the mean size) in rev-vdW-DF2, 0.33 (37%) in r²SCAN+rVV10, 0.18 (21%) in optB88-vdW and 0.27 (30%) in RPBE. These are too few for a pass.", "A lower arrangement may exist. A fragment that is no step's reactant has seldom had such a start.", "Of 161 random states and tops on covered faces, a search twice as long from another seed found one lower by over 0.1 eV for 29 (18%), by 1.12 eV at most, and only a higher one for 25. It found one for 1 of the 2 that had none.", "In 14 random cases with no spin in the narrower cells, VASP's r²SCAN+rVV10 gave the saddles' heights over their two ends within 0.008 eV of this program's on average (1.0% of their mean size), and 0.04 eV at worst."], "search": "The learned potential PET-MAD relaxed 112 starts, and then 64 changes to the lowest. Another learned potential relaxed the lowest again, with more starts. DFT relaxed 4 of the proposed structures.", "reaction": "SiBr2(g) → SiBr2*", "its_energy_eV": {"covered": {"r²SCAN+rVV10": -3.17, "optB88-vdW": -3.17, "RPBE": -2.26, "signs": "agree"}}, "in_rev-vdW-DF2": {"bonded": "Si to 2 Si", "bonds_to_the_slab_Å": {"Si2–Si(l)": [2.39, 2.39]}, "own_bonds_Å": {"Br1–Si2": 2.26, "Si2–Br3": 2.27}, "bader_charge_e": -0.2, "bader_charges_e": {"Br1": -0.65, "Si2": 1.09, "Br3": -0.64}, "work_function_eV": {"the_layer_alone": 4.53, "with_it": 4.86}, "wavenumbers_cm-1": "23 41 45 68 83 144 322 393 409", "structure_Å": "Br1 0.00 0.00 5.06; Si2 -0.12 -1.77 3.66; Br3 -0.45 -3.63 4.91; Si(l) 1.85 -1.96 2.32; Si(l) -1.96 -1.61 2.14"}, "notes": ["So that value says nothing of the layer's effect, and isn't given."], "doubts": ["Some of these results are doubtful; see the notes after them."], "notes_on_the_results": {"doubts": ["SiBr2* moves distant atoms of the slab or the layer by up to 1.53 Å, so its energy may include a change of the face itself."]}, "run_times": ["a search for a fragment's layers with the learned potential PET-MAD (102 atoms): 2,171 s on 16 vCPUs (AMD EPYC).", "anneals by molecular dynamics, and relaxations with a learned potential, and not DFT (96 atoms): 147 s on one shared H100.", "relaxations with a learned potential, and not DFT, 2 runs (96 to 99 atoms): 1 to 20 s each on one shared H100.", "rev-vdW-DF2 relaxation of a slab in our DFT code, 9 runs (96 to 99 atoms): 87 to 308 s each on 16 vCPUs (AMD EPYC, Intel Xeon).", "rev-vdW-DF2 single point on a slab in our DFT code, with a search for lower electronic states, 4 runs (96 to 99 atoms): 23 to 548 s each on 16 vCPUs (AMD EPYC, Intel Xeon).", "a search for a fragment's poses with the learned potential PET-MAD (99 atoms): 711 s on 16 vCPUs (AMD EPYC).", "r²SCAN+rVV10 single point on a slab in our DFT code, with a search for lower electronic states, 2 runs (96 to 99 atoms): 120 to 180 s each on 16 vCPUs (AMD EPYC, Intel Xeon).", "optB88-vdW single point on a slab in our DFT code, with a search for lower electronic states, 2 runs (96 to 99 atoms): 37 to 63 s each on 16 vCPUs (AMD EPYC).", "RPBE single point on a slab in our DFT code, with a search for lower electronic states, 2 runs (96 to 99 atoms): 35 to 61 s each on 16 vCPUs (AMD EPYC, Intel Xeon).", "rev-vdW-DF2 force constants of an adsorbate by finite differences in our DFT code (99 atoms): 247 s on 16 vCPUs (AMD EPYC)."]}